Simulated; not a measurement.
{"formula": "LiPuVF6", "space_group": "P-31c", "property": "relaxed structure and formation energy", "method": {"name": "r²SCAN+U (U = 1 eV on Pu and 1 eV on V)", "program": "dft", "known_error": "On 18 oxides and halides of Np and Pu in our tests, each left out of the fit of its elements' energies, it missed measured formation enthalpies by 0.04 eV per atom on average, but, partly against estimated enthalpies, it put some halides 0.05 to 0.27 too low."}, "notes": ["A learned potential took the relaxation's first steps, and DFT finished it. No distortion of lower symmetry was looked for, except any that an order of spins or orbitals brings, so the crystal may be unstable against one.", "The values with spin–orbit coupling rest on a further run, with no atom moved and the spins started along c. All the others leave it out.", "The hull is built from a list of measured and predicted phases of these elements, in the same method. Most of those were relaxed by a learned potential and then loosely by DFT, which in a few left the potential's cell as it was.", "The energies of the metals with a U, and of O₂, F₂ and Cl₂, each have a shift that is fitted to measured formation enthalpies.", "In our tests on fluorides of Cr and Co, the method favoured the metal's higher valence by about 0.2 eV per metal atom, which bears on the energy above the hull.", "The density takes Pu's mass number as 244.", "The formation energy is relative to bcc Li, Pu's fitted energy, V's fitted energy and F₂'s fitted energy.", "Our list of phases has no other structure of this formula, so none was compared.", "The moments on plutonium are the spins alone, without the orbital moment, which opposes the spin and is usually as large or larger. The real moments on plutonium, and their order, may be quite different, or they may vanish. With five 5f electrons plutonium's real moment is about 1 μB at most, and with six it is zero, so a larger spin here doesn't mean a larger real moment.", "Plutonium has no stable isotope, so this crystal is radioactive.", "The formation energy isn't corrected for spin–orbit coupling.", "In our tests on five chlorides and bromides, the gap in r²SCAN with a U was up to 1.5 eV too narrow. We have tested no fluoride, whose gap may be several eV too narrow.", "r²SCAN+U can choose the wrong magnetic order, or give one to a crystal that really has none."], "caution": "Some of these results are doubtful; see the notes after them.", "values": {"formation_energy_eV_per_atom": -3.518, "energy_above_hull_meV_per_atom": 68, "band_gap_eV": 1.28, "gap_is_direct": true, "least_direct_gap_eV": 1.28, "density_g_per_cm3": 5.7, "volume_Å3_per_atom": 13.46, "magnetic_order": "ferromagnetic", "kind_of_order_is_decided_in_this_method": true, "net_moment_μB_per_formula_unit": 8.0, "band_gap_with_spin_orbit_eV": 1.44, "dimensions_of_bonding": 3, "is_polar": false, "nearest_neighbours_Å": {"Li–F": 2.02, "V–F": 2.07, "Pu–F": 2.32}, "neighbours": {"Li": "6 F at 2.02 Å [LiF₆ octahedron]", "Pu": "6 F at 2.32 Å [PuF₆ octahedron, angles 86 to 94°]", "V": "6 F at 2.07 Å [VF₆ octahedron, angles 84 to 92°]", "F": "1 Li at 2.02 Å, 1 V at 2.07 Å and 1 Pu at 2.32 Å"}, "shortest_distances_of_other_pairs_Å": {"Li–V": 3.01, "Li–Pu": 3.96, "Pu–V": 3.96}, "lowest_mixture_of_other_formulas": [{"formula": "PuF3", "space_group": "P6_3cm", "share_of_atoms": 0.444, "formation_energy_eV_per_atom": -4.229, "structure_is_by_analogy": true}, {"formula": "VF2", "space_group": "P4_2/mnm", "share_of_atoms": 0.333, "formation_energy_eV_per_atom": -2.998, "structure_is_from": "the Materials Project"}, {"formula": "LiF", "space_group": "Fm-3m", "share_of_atoms": 0.222, "formation_energy_eV_per_atom": -3.182, "structure_is_from": "the Materials Project"}], "energy_above_that_mixture_meV_per_atom": 68}, "structure": {"cell": {"a": 5.207, "c": 10.32}, "sites": [["Li", "2c", "1/3", "2/3", 0.25], ["Pu", "2b", 0, 0, 0], ["V", "2d", "2/3", "1/3", 0.25], ["F", "12i", 0.0067, 0.3525, 0.1391]], "relaxed_in": "r²SCAN+U (U = 1 eV on Pu and 1 eV on V)", "before_relaxation": {"source": "a calculated one from the Alexandria database", "space_group": "P-31c", "cell": {"a": 5.314, "c": 10.319}, "sites": [["Li", "2c", "1/3", "2/3", 0.25], ["Pu", "2b", 0, 0, 0], ["V", "2d", "2/3", "1/3", 0.25], ["F", "12i", 0.0043, 0.3486, 0.1376]]}}, "notes_on_the_results": {"notes": ["Through its 6 F, Li shares edges with 3 V, and corners with 6 Pu. Through its 6 F, Pu shares corners with 6 Li and 6 V. Through its 6 F, V shares edges with 3 Li, and corners with 6 Pu.", "An order of the f orbitals strains the crystal by up to 0.3% and shifts atoms by up to 0.03 Å, which is averaged out in the structure that is given. Before that averaging, Pu has 6 F (2 at 2.30, 2 at 2.31 and 2 at 2.34 Å).", "Occupations of the f and d shells' natural orbitals, out of 1 for each spin, with U = 1 eV on Pu and 1 eV on V: Pu, majority 1.00, 0.99 × 4, 0.07 × 2 and minority 0.04 × 2, 0.03, 0.02, 0.01 × 2, 0.00; V, majority 1.00, 0.98 × 2, 0.11 × 2 and minority 0.10 × 2, 0.03 × 3. These 5f orbitals are found without spin–orbit coupling, which would mix them, so the real states are combinations of them.", "The electrons with a U may settle in several states, and this is the lowest that a search found in this cell. The orbitals with a U have less symmetry than the starting structure, and the atoms were free to follow.", "The band gap is direct, at Γ. Both edges of the gap belong to the majority spin. The conduction bands are as low at a point near k = (0.14, 0.13, 0.22), to within 0.01 eV. Here k is in the reciprocal axes of the conventional cell."]}, "run_times": {"relaxation_and_ground_state": ["The learned potential PET-OMat, first guess at the structure, which DFT may not use (18 atoms): 10 s on 4 vCPUs (Intel Xeon).", "r²SCAN+U single point, 9 runs (18 atoms, spin-polarised): from 33 s (24 k-points, light settings) to 4.5 min (42 k-points) on 4 vCPUs (Intel Xeon), summing to 17 min.", "r²SCAN+U single point, 11 runs (spin-polarised): from 18 s (36 atoms, 24 k-points, light settings) to 2.2 min (36 atoms, 80 k-points) on 16 vCPUs, summing to 8.8 min.", "r²SCAN+U search for the lowest filling of the orbitals, 3 runs (18 atoms, 12 k-points, spin-polarised, light settings): 37 s to 12 min each on 4 vCPUs (Intel Xeon), summing to 20 min.", "r²SCAN+U relaxation, 6 runs (spin-polarised): from 57 s (18 atoms, 48 k-points, 7 steps) to 31 min (72 atoms, 40 k-points, 4 steps) on 16 vCPUs, summing to 42 min.", "r²SCAN+U single point with band energies, 3 runs (18 atoms, spin-polarised): from 17 s (30 k-points, bands at 17 k-points) to 92 s (160 k-points, bands at 100 k-points) on 16 vCPUs (Intel Xeon), summing to 3.0 min.", "r²SCAN+U+SOC single point with band energies, 2 runs (18 atoms, 30 k-points): 2.5 min (bands at 17 k-points) and 6.3 min (with a search for the band edges over many further k-points) on 16 vCPUs (Intel Xeon).", "Together these used 19 vCPU-hours."]}}